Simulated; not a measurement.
{"formula": "RbKSiSeS2", "space_group": "C2/m", "property": "Bader charges", "method": {"name": "r²SCAN+rVV10, with Bader's analysis of the density", "program": "our DFT code", "known_error": "In our tests on over 100 crystals, our DFT code's and VASP's mean charges of an element differed by 0.01 e in the median, and by about 0.3 e at most, in perchlorates, where our DFT code's match a calculation with all the electrons."}, "notes": ["A Bader charge is not an oxidation state: in a salt it's usually smaller, and in an alloy it also counts how the atoms share the space.", "Our own script averages the atoms' charges, and gives any maximum of the density on a bond between two like atoms of a non-metal or metalloid to those atoms.", "The remaining notes are on the crystal's structure and ground state.", "The gap in r²SCAN+rVV10 is typically 20 to 30% too narrow, by our tests."], "structure": {"cell": {"a": 13.199, "b": 6.767, "c": 9.619, "beta": 126.49}, "sites": [["Rb", "4i", 0.2076, 0, 0.8265], ["K", "4i", 0.4219, 0, 0.6346], ["Si", "4i", 0.1187, 0, 0.1804], ["Se", "4i", 0.113, 0, 0.4061], ["S", "4g", 0, 0.2396, 0], ["S", "4i", 0.2951, 0, 0.2317]], "relaxed_in": "r²SCAN+rVV10", "starting_structure": "a calculated one from the Open Quantum Materials Database"}, "values": {"mean_charges_e": {"Rb": 0.83, "K": 0.83, "Si": 2.56, "Se": -1.32, "S": -1.45}, "mean_basin_volumes_Å3": {"Rb": 28.7, "K": 21.9, "Si": 6.7, "Se": 43.2, "S": 36.1}}, "ground_state": {"method": "r²SCAN+rVV10", "program": "our DFT code", "energy_above_hull_meV_per_atom": 0, "magnetic_order": "none"}, "run_times": {"this_property": ["Our DFT code, r²SCAN+rVV10 single point with Bader charges (12 atoms, 120 k-points): 11 s on 16 vCPUs (AMD EPYC)."]}}